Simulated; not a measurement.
{"formula": "V3W6Cr2", "space_group": "C2/m", "property": "relaxed structure and formation energy", "method": {"name": "r²SCAN", "program": "our DFT code", "known_error": "On magnetic metals in our tests, it missed measured formation enthalpies by 0.08 eV per atom and volumes by 2% on average. Its competing phases and elements may have used any of our builds. Put on one zero, their energies agreed within 0.13 meV per atom in nine of ten, but about one magnetic run in fifty ended in another state."}, "notes": ["A learned potential took the relaxation's first steps, and DFT finished it. No distortion of lower symmetry was looked for, except any that an order of spins or orbitals brings, so the crystal may be unstable against one.", "The values with spin–orbit coupling rest on a further run, with no atom moved and the spins started along c. All the others leave it out. In our tests on six compounds, our DFT code and VASP differed by 0.01 eV per atom on average in the coupling's effect on the formation energy.", "The hull is built from a list of measured and predicted phases of these elements, in the same method. Most of those were relaxed by a learned potential and then loosely by DFT, which in a few left the potential's cell as it was.", "In our tests the cohesive energies of 22 transition metals missed by 0.4 eV per atom on average, and a compound carries its elements' errors in proportion.", "The states at the Fermi level are averaged over about 0.1 eV.", "A label such as V1 counts that element's sites, in the structure's order.", "The formation energy is relative to bcc V, bcc W and antiferromagnetic bcc Cr.", "Our list of phases has no other structure of this formula, so none was compared.", "r²SCAN puts the magnetic metals Cr, Fe and Co too low in energy beside many of their compounds, so one that has been made can seem unstable, most of all where that element is among its competing phases. In our tests, the formation energies of CoSb, Co₂P, Zr₂Co, HfCo₂, FeGe, FeSi and Cr₃Si lay about 0.1 to 0.2 eV per atom above measured ones, but those of Pt's alloys with Cr or Fe (CrPt₃, FePt, FePt₃ and Fe₃Pt) lay about as far below.", "r²SCAN can give a metal moments that are too large, or that the real one lacks, and can choose the wrong order."], "structure": {"cell": {"a": 27.844, "b": 4.336, "c": 2.674, "beta": 94.03}, "sites": [["V", "2a", 0, 0, 0], ["V", "4i", 0.1802, 0, 0.4564], ["W", "4i", 0.0885, 0, 0.7279], ["W", "4i", 0.2732, 0, 0.1819], ["W", "4i", 0.3652, 0, 0.9063], ["Cr", "4i", 0.4577, 0, 0.6371]], "relaxed_in": "r²SCAN", "before_relaxation": {"source": "a calculated one from the Alexandria database", "space_group": "C2/m", "cell": {"a": 27.627, "b": 4.338, "c": 2.701, "beta": 93.86}, "sites": [["V", "2a", 0, 0, 0], ["V", "4i", 0.1793, 0, 0.4564], ["W", "4i", 0.0866, 0, 0.7256], ["W", "4i", 0.2734, 0, 0.1803], ["W", "4i", 0.3665, 0, 0.9009], ["Cr", "4i", 0.4589, 0, 0.6294]]}}, "values": {"formation_energy_eV_per_atom": -0.005, "energy_above_hull_meV_per_atom": 74, "cohesive_energy_eV_per_atom": 6.26, "band_gap_eV": 0.0, "states_at_fermi_level_per_eV_per_atom": 0.43, "unenhanced_sommerfeld_coefficient_mJ_per_K2_per_mol_of_atoms": 1.01, "density_g_per_cm3": 14.02, "volume_Å3_per_atom": 14.64, "magnetic_order": "antiferromagnetic", "kind_of_order_is_decided_in_this_method": true, "net_moment_μB_per_formula_unit": 0.0, "formation_energy_with_spin_orbit_eV_per_atom": 0.008, "band_gap_with_spin_orbit_eV": 0.0, "states_at_fermi_level_with_spin_orbit_per_eV_per_atom": 0.45, "dimensions_of_bonding": 3, "is_polar": false, "nearest_neighbours_Å": {"Cr–Cr": 2.52, "V–W": 2.62, "W–W": 2.67}, "neighbours": {"V1": "4 W (2 at 2.62 and 2 at 3.03 Å), 8 Cr (4 at 2.62 and 4 at 3.05 Å) and 2 V at 2.67 Å", "V2": "12 W (6 at 2.66 to 2.74 and 6 at 3.08 to 3.12 Å) and 2 V at 2.67 Å", "W1": "4 V (2 at 2.62 to 2.70 and 2 at 3.03 to 3.10 Å), 4 Cr (2 at 2.67 and 2 at 3.09 Å) and 6 W (4 at 2.67 and 2 at 3.09 Å)", "W2": "8 W (5 at 2.67 to 2.72 and 3 at 3.09 to 3.10 Å) and 6 V (3 at 2.67 to 2.74 and 3 at 3.10 to 3.12 Å)", "W3": "4 V (2 at 2.66 and 2 at 3.08 Å), 8 W (5 at 2.67 to 2.72 and 3 at 3.09 to 3.10 Å) and 2 Cr at 2.72 and 3.12 Å", "Cr": "4 Cr (1 at 2.52, 2 at 2.67 and 1 at 2.95 Å), 4 V (2 at 2.62 and 2 at 3.05 Å) and 6 W (3 at 2.67 to 2.72 and 3 at 3.09 to 3.12 Å)"}, "lowest_mixture_of_other_formulas": [{"formula": "VW2", "space_group": "I4/mmm", "share_of_atoms": 0.818, "formation_energy_eV_per_atom": -0.096, "structure_is_from": "OQMD"}, {"formula": "Cr", "share_of_atoms": 0.182}], "energy_above_that_mixture_meV_per_atom": 74}, "run_times": {"relaxation_and_ground_state": ["The learned potential PET-OMat, first guess at the structure, which DFT may not use (11 atoms): 7 s on 4 vCPUs (AMD EPYC).", "Our DFT code, r²SCAN single point, 6 runs (11 atoms): from 13 s (200 k-points, light settings) to 24 s (70 k-points, spin-polarised) on 4 vCPUs, summing to 96 s.", "Our DFT code, r²SCAN single point, 22 runs: from 8 s (11 atoms, 200 k-points, spin-polarised, light settings) to 1.8 min (22 atoms, 130 k-points, spin-polarised, light settings) on 16 vCPUs, summing to 10 min.", "Our DFT code, r²SCAN relaxation, 10 runs: from 16 s (11 atoms, 240 k-points, 6 steps) to 3.6 min (22 atoms, 112 k-points, spin-polarised, 8 steps) on 16 vCPUs, summing to 13 min.", "Our DFT code, r²SCAN single point with band energies (22 atoms, 324 k-points, bands at 218 k-points, spin-polarised): 2.2 min on 16 vCPUs (AMD EPYC).", "Our DFT code, r²SCAN single point with density of states (22 atoms, 100 k-points, 800-point k-mesh for the density of states, spin-polarised): 91 s on 16 vCPUs (Intel Xeon).", "Our DFT code, r²SCAN+SOC single point with density of states (22 atoms, 100 k-points, 800-point k-mesh for the density of states): 6.8 min on 16 vCPUs (Intel Xeon).", "Together these used 9.1 vCPU-hours."]}}